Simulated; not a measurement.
{"formula": "La15YIn4", "space_group": "P4/mmm", "property": "electric field gradients and quadrupole couplings", "method": {"name": "r²SCAN", "program": "dft", "known_error": "These runs use the DFT code's usual PAW data, as the ground state did."}, "notes": ["The gradients are for atoms at rest. Vzz is the tensor's principal value of largest size. A coupling is the size of eQVzz/h, for the isotope's tabulated quadrupole moment Q (Stone, IAEA, INDC(NDS)-0833, 2021). A site's number counts its element's sites in the structure's order.", "Spin–orbit coupling is left out, which can move the gradients at and beside In. In our tests it moved some heavy elements' by next to nothing, and Bi's in Bi₂Se₃ by over half.", "The gradients are those of the magnetic state, whose order, uneven filling of the orbitals or slight distortion can give a site a gradient or an asymmetry that the structure's symmetry forbids. Where it makes a site's atoms differ, the largest is given. An NQR line leaves out the hyperfine field of that order, which would split it.", "The remaining notes are on the crystal's structure and ground state.", "r²SCAN can give a metal moments that are too large, or that the real one lacks, and can choose the wrong order."], "caution": "Some of these results are doubtful; see the notes after them.", "values": {"sites": {"La1": {"Vzz_1e21_V_per_m2": 5.31, "asymmetry": 0.0, "isotope": "139La", "quadrupole_coupling_size_MHz": 26.4, "highest_NQR_line_MHz": 5.67}, "La2": {"Vzz_1e21_V_per_m2": 16.2, "asymmetry": 0.3, "isotope": "139La", "quadrupole_coupling_size_MHz": 80.8, "highest_NQR_line_MHz": 17.1}, "La3": {"Vzz_1e21_V_per_m2": 14.6, "asymmetry": 0.0, "isotope": "139La", "quadrupole_coupling_size_MHz": 72.5, "highest_NQR_line_MHz": 15.5}, "La4": {"Vzz_1e21_V_per_m2": 13.4, "asymmetry": 0.0, "isotope": "139La", "quadrupole_coupling_size_MHz": 66.7, "highest_NQR_line_MHz": 14.3}, "La5": {"Vzz_1e21_V_per_m2": 10.6, "asymmetry": 0.07, "isotope": "139La", "quadrupole_coupling_size_MHz": 52.8, "highest_NQR_line_MHz": 11.3}, "La6": {"Vzz_1e21_V_per_m2": 15.6, "asymmetry": 0.07, "isotope": "139La", "quadrupole_coupling_size_MHz": 77.8, "highest_NQR_line_MHz": 16.7}, "Y": {"Vzz_1e21_V_per_m2": -2.01, "asymmetry": 0.0}, "In1": {"Vzz_1e21_V_per_m2": 1.56, "asymmetry": 0.0, "Vzz_axis": "along c", "isotope": "115In", "quadrupole_coupling_size_MHz": 29.1, "highest_NQR_line_MHz": 4.85}, "In2": {"Vzz_1e21_V_per_m2": -1.16, "asymmetry": 0.0, "Vzz_axis": "along c", "isotope": "115In", "quadrupole_coupling_size_MHz": 21.7, "highest_NQR_line_MHz": 3.61}}}, "structure": {"cell": {"a": 5.117, "c": 25.689}, "sites": [["La", "1a", 0, 0, 0], ["La", "2e", 0, 0.5, 0.5], ["La", "2g", 0, 0, 0.2045], ["La", "2g", 0, 0, 0.4045], ["La", "4i", 0, 0.5, 0.1063], ["La", "4i", 0, 0.5, 0.3039], ["Y", "1c", 0.5, 0.5, 0], ["In", "2h", 0.5, 0.5, 0.2066], ["In", "2h", 0.5, 0.5, 0.4018]], "relaxed_in": "r²SCAN", "starting_structure": "a calculated one from the Alexandria database"}, "ground_state": {"method": "r²SCAN", "program": "dft", "energy_above_hull_meV_per_atom": null, "magnetic_order": "antiferromagnetic"}, "notes_on_the_results": {"notes": ["At La1, La2, La3, La4, La5, La6 and Y, a coarser mesh of k-points may change the gradient by up to a quarter, or by 0.04 × 10²¹ V/m² where it is small.", "The remaining notes are on the crystal's structure and ground state.", "We don't give the energy above the hull, which is in doubt."]}, "run_times": {"this_property": ["r²SCAN single point with electric field gradients (40 atoms, 81 k-points, spin-polarised): 20 min on 16 vCPUs (Intel Xeon).", "r²SCAN single point with electric field gradients on a coarser k-mesh as a check (40 atoms, 49 k-points, spin-polarised): 7.7 min on 16 vCPUs (Intel Xeon).", "Together these used 7.3 vCPU-hours."]}}